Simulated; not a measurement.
{"formula": "Tl4PbI6", "space_group": "Pbam", "property": "band gap", "method": {"name": "HSE06, without phonons or spin–orbit coupling, but for the values that name the coupling", "program": "dft", "known_error": "In our tests on ten halides of Tl or Pb, HSE06 without spin–orbit coupling missed the measured gap by 0.3 eV on average, either way."}, "notes": ["The change that spin–orbit coupling makes to the gap is from HSE06 made self-consistent with it.", "HSE06's band edges weren't searched for again with the coupling, so its gap with that may really be narrower.", "In our tests on five halides of Tl or Pb, HSE06's gap with the coupling was 0.4 to 1.0 eV narrower than the measured one.", "Coordinates of k are in the reciprocal axes of the conventional cell."], "caution": "The crystal's structure or ground state is in some doubt; see the notes after the results.", "values": {"band_gap_eV": 2.81, "gap_type": "indirect", "valence_top_at": "zone-boundary point k = (0, 0, 0.5)", "conduction_bottom_at": "Γ", "least_direct_gap_eV": 2.84, "least_direct_gap_at": "Γ", "band_gap_with_spin_orbit_eV": 2.25, "gap_type_with_spin_orbit": "direct, or nearly so", "least_direct_gap_with_spin_orbit_eV": 2.25}, "structure": {"cell": {"a": 9.849, "b": 18.967, "c": 4.578}, "sites": [["Tl", "4g", 0.1032, 0.4199, 0], ["Tl", "4g", 0.2021, 0.7046, 0], ["Pb", "2b", 0, 0, 0.5], ["I", "4g", 0.061, 0.8836, 0], ["I", "4h", 0.0959, 0.2855, 0.5], ["I", "4h", 0.1939, 0.5547, 0.5]], "relaxed_in": "r²SCAN+rVV10", "starting_structure": "a measured one from the Crystallography Open Database"}, "measured": ["The measured optical gap is 2.35 eV, at room temperature, from the optical absorption edge, on a crystal, taken here to be of the form with space group Pbam (Vu et al., Optical Materials, 2021).", "A measured optical gap includes the effect of vibrations, which usually narrow it, by as much as 1 eV in the widest gaps. The exciton's binding lowers it too, and only some calculations include that. It can lie above a calculated one where the gap is indirect or forbidden, or where it is read from a Tauc plot, which depends on the kind of transition that is assumed."], "ground_state": {"method": "r²SCAN+rVV10", "program": "dft", "energy_above_hull_meV_per_atom": 0, "band_gap_eV": 2.55, "band_gap_with_spin_orbit_eV": 1.95, "magnetic_order": "none"}, "notes_on_the_results": {"notes": ["The remaining notes are on the crystal's structure and ground state.", "The ground state's band edges weren't searched for again with spin–orbit coupling, so its gap with that may be too wide."]}, "run_times": {"this_property": ["HSE06 single point with band energies, 2 runs (22 atoms): 21 s (6 k-points, bands at 1 k-point) and 35 s (10 k-points, bands at 6 k-points) on 32 vCPUs (AMD EPYC).", "HSE06+SOC single point with band energies (22 atoms, 6 k-points, bands at 1 k-point): 2.0 min on 32 vCPUs (AMD EPYC).", "Together these used 93 vCPU-minutes."]}}